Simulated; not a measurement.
{"formula": "Sr2Zr7O16", "space_group": "R-3", "property": "Seebeck coefficient against doping and temperature", "of": {"carriers": "holes"}, "method": {"name": "Boltzmann equation at a constant relaxation time, on r²SCAN's bands with spin–orbit coupling", "program": "The DFT code and BoltzTraP2 26.3.1", "known_error": "In our only tests with gaps over 1 eV in r²SCAN, on three oxides and TiCoSb, whose gaps reach 2.2 eV, it fell short of all 14 measured coefficients, typically by a third. Our checks add no k-points between the lines that a note describes, so a value can occasionally be off by several times what they show, above all where many bands cross near an edge, as in a supercell."}, "notes": ["Each mass is that of one parabolic band with as many holes and the same conductivity or Seebeck coefficient.", "While one sign of carrier conducts, the coefficient depends on how the relaxation time changes with energy, and not on its length. The second set of values has scattering in proportion to the density of states, which in doped crystals missed measurements by more, nearly always falling short, and sometimes had the wrong sign.", "Doping only moves the Fermi level in the static crystal's bands, which is crude at 10²¹ per cm³. Phonon drag and polarons are left out, and whether the crystal can be so doped or so heated isn't calculated.", "The remaining notes are on the crystal's structure and ground state.", "The gap in r²SCAN is typically 20 to 30% too narrow, by our tests."], "caution": "Some of these results are doubtful; see the notes after them.", "structure": {"cell": {"a": 6.417, "c": 26.833}, "sites": [["Sr", "6c", 0, 0, 0.3335], ["Zr", "3a", 0, 0, 0], ["Zr", "18f", 0.0015, 0.3715, 0.885], ["O", "6c", 0, 0, 0.2367], ["O", "6c", 0, 0, 0.4283], ["O", "18f", 0.0057, 0.2802, 0.9577], ["O", "18f", 0.0135, 0.2898, 0.1367]], "relaxed_in": "r²SCAN", "starting_structure": "a calculated one from the Materials Project"}, "values": {"net_doping_per_cm3": [1e+18, 1e+19, 1e+20, 1e+21], "seebeck_coefficient_microvolt_per_K": {"300 K": [657, 459, 262, 77], "600 K": [727, 529, 331, 144], "900 K": [780, 582, 384, 194]}, "seebeck_coefficient_with_scattering_by_density_of_states_microvolt_per_K": {"300 K": [639, 441, 246, 59], "600 K": [695, 496, 298, 97], "900 K": [730, 532, 333, 134]}, "seebeck_coefficient_by_axis_microvolt_per_K": {"a": {"300 K": [659, 460, 263, 75], "600 K": [720, 522, 324, 131], "900 K": [765, 567, 369, 176]}, "c": {"300 K": [605, 408, 217, 195], "600 K": [871, 674, 482, 315], "900 K": [919, 721, 522, 320]}}, "conductivity_over_relaxation_time_1e18_per_ohm_m_s": {"300 K": [0.0076, 0.076, 0.75, 7.0], "600 K": [0.0066, 0.066, 0.65, 5.8], "900 K": [0.0052, 0.052, 0.51, 4.6]}, "conductivity_over_relaxation_time_by_axis_1e18_per_ohm_m_s": {"a": {"300 K": [0.011, 0.11, 1.1, 10], "600 K": [0.0094, 0.094, 0.93, 8.1], "900 K": [0.0071, 0.07, 0.7, 6.1]}, "c": {"300 K": [0.00075, 0.0074, 0.066, 0.43], "600 K": [0.00092, 0.0092, 0.094, 1.2], "900 K": [0.0015, 0.015, 0.15, 1.7]}}, "fermi_level_below_the_valence_band_top_eV": {"300 K": [-0.14, -0.08, -0.01, 0.09], "600 K": [-0.33, -0.21, -0.08, 0.07], "900 K": [-0.54, -0.36, -0.18, 0.02]}, "conductivity_mass_in_electron_masses": {"300 K": [3.7, 3.7, 3.7, 4.0], "600 K": [4.3, 4.3, 4.3, 4.8], "900 K": [5.4, 5.4, 5.5, 6.1]}, "seebeck_mass_in_electron_masses": {"300 K": [3.6, 3.5, 3.5, 2.7], "600 K": [3.1, 3.1, 3.0, 2.9], "900 K": [3.1, 3.1, 3.1, 3.0]}, "highest_power_factor_over_relaxation_time_1e10_W_per_m_K2_s": {"300 K": 6.4, "600 K": 12, "900 K": 17}, "doping_at_that_power_factor_per_cm3": {"300 K": 3e+20, "600 K": 7e+20, "900 K": 1e+21}, "seebeck_coefficient_at_that_power_factor_microvolt_per_K": {"300 K": 168, "600 K": 169, "900 K": 194}, "gap_of_these_bands_eV": 4.58}, "ground_state": {"method": "r²SCAN", "program": "dft", "energy_above_hull_meV_per_atom": 0, "magnetic_order": "none"}, "notes_on_the_results": {"notes": ["The bands have a gap of 4.58 eV, against a gap of 4.58 eV without spin–orbit coupling.", "Within 0.3 eV of their top, the valence bands have maxima at the zone-boundary point k = (0, 0, 1.5) (one valley), at Γ (one valley, 0.18 eV lower) and at Γ (one valley, 0.22 eV lower). Here k is in the reciprocal axes of the conventional cell. Valleys with a barrier of under 15 meV between them count as one. Where two bands cross, the interpolation can make the crossing look like a valley.", "The sums count the calculated bands' states within 1.2 eV of the band edges, with BoltzTraP2's limit on the Fermi function's argument (fd._FD_XMAX) set to 60. For the second set, our script finds the mean squared velocity at each energy in bins of 0.005 meV, on up to eight randomly shifted k-meshes.", "BoltzTraP2 interpolated the bands from 514 k-points that symmetry leaves distinct, and misses further points near the edges by about 1 meV. The crystal's lattice planes lie up to 8.9 Å apart, so each k-point near a band edge was put on a line of 16 across the zone, at right angles to those planes. As a check, the sums were repeated with lines of half as many, and with a Fourier series that is smoother from one line to the next, each time with other random shifts. That changes the given tables of Seebeck coefficients and conductivities by 3% or less, with a coefficient's size taken as at least 86 μV/K and at most 500.", "The values without an axis are for grains of all orientations side by side. It can conduct under 5% as well along c as it does at best, so the coefficient there is of little use.", "The highest power factor is sought among the dopings of 10¹⁷ to 10²¹ per cm³ that give the coefficient the carriers' own sign, and leave the Fermi level within 0.5 eV of the gap. At 900 K it is still rising at one of those limits."]}, "run_times": {"this_property": ["r²SCAN+SOC single point with band energies, 5 runs (25 atoms, 32 k-points): from 38 s (bands at 35 k-points) to 1.8 min (bands at 125 k-points) on 16 vCPUs, summing to 7.5 min.", "BoltzTraP2, band interpolation and Boltzmann transport, 3 runs (25 atoms, 28 bands): from 47 s to 66 s (both of those: 514 irreducible k-points) on 4 vCPUs (Intel Xeon), summing to 2.7 min.", "BoltzTraP2, band interpolation and search for valleys (25 atoms, 28 bands, 144 irreducible k-points): 4 s on 4 vCPUs (AMD EPYC).", "Together these used 2.2 vCPU-hours."]}}